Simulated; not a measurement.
{"formula": "Rb3Nd2TbTe6", "space_group": "C2/m", "property": "electric field gradients and quadrupole couplings", "method": {"name": "r²SCAN+rVV10", "program": "our DFT code", "known_error": "In our tests on 74 crystals, 83 quadrupole couplings of various elements lay typically 10% from the measured ones, and within 25% four times in five, though small ones can be far off."}, "notes": ["The gradients are for atoms at rest. Vzz is the tensor's principal value of largest size. A coupling is the size of eQVzz/h, for the isotope's tabulated quadrupole moment Q (Stone, IAEA, INDC(NDS)-0833, 2021). A site's number counts its element's sites in the structure's order.", "Spin–orbit coupling is left out, which can move the gradients at and beside Te. In our tests it moved some heavy elements' by next to nothing, and Bi's in Bi₂Se₃ by over half.", "Any hyperfine field from the 4f moments of Nd and Tb is left out.", "The remaining notes are on the crystal's structure and ground state.", "Nd and Tb are calculated as trivalent, with their 4f electrons held in the core, so those moments and levels are left out. Their PAW files are pslibrary's, regenerated with an added f projector that was set by agreement with VASP.", "The ground state leaves out spin–orbit coupling, which may narrow its gap.", "The gap in r²SCAN+rVV10 is typically 20 to 30% too narrow, by our tests."], "caution": "Some of these results are doubtful; see the notes after them.", "values": {"sites": {"Rb1": {"Vzz_1e21_V_per_m2": -3.09, "asymmetry": 0.06, "Vzz_axis": "at 44° to its shortest bond (to Te)", "isotope": "87Rb", "quadrupole_coupling_size_MHz": 9.98, "highest_NQR_line_MHz": 4.99}, "Rb2": {"Vzz_1e21_V_per_m2": -3.05, "asymmetry": 0.01, "Vzz_axis": "at 43° to its shortest bond (to Te)", "isotope": "87Rb", "quadrupole_coupling_size_MHz": 9.85, "highest_NQR_line_MHz": 4.93}, "Nd": {"Vzz_1e21_V_per_m2": null}, "Tb": {"Vzz_1e21_V_per_m2": null}, "Te1": {"Vzz_1e21_V_per_m2": 1.16, "asymmetry": 0.01}, "Te2": {"Vzz_1e21_V_per_m2": 1.1, "asymmetry": 0.12}}}, "structure": {"cell": {"a": 7.916, "b": 13.712, "c": 8.849, "beta": 107.36}, "sites": [["Rb", "2a", 0, 0, 0], ["Rb", "4g", 0, 0.3311, 0], ["Nd", "4h", 0, 0.1664, 0.5], ["Tb", "2d", 0, 0.5, 0.5], ["Te", "4i", 0.2424, 0, 0.7069], ["Te", "8j", 0.2319, 0.3366, 0.7059]], "relaxed_in": "r²SCAN+rVV10", "starting_structure": "a calculated one from the Alexandria database"}, "ground_state": {"method": "r²SCAN+rVV10", "program": "our DFT code", "energy_above_hull_meV_per_atom": 0, "magnetic_order_without_4f_moments": "none"}, "notes_on_the_results": {"notes": ["In 10²¹ V/m², Vzz comes out as +0.88 (asymmetry 0.08) at Nd and +0.2 (asymmetry 0.98) at Tb. That isn't given as a value, since the 4f electrons are frozen as a round shell, which leaves out their own gradient.", "Where the asymmetry is near 1, Vzz's sign and axis say little."]}, "run_times": {"this_property": ["Our DFT code, r²SCAN+rVV10 single point with electric field gradients (12 atoms, 100 k-points): 19 s on 16 vCPUs (Intel Xeon)."]}}